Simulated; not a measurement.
{"formula": "Ni13Pt3", "space_group": "Amm2", "property": "band gap", "method": {"name": "HSE06, without phonons or spin–orbit coupling", "program": "dft", "known_error": "In our tests HSE06 closed several narrow gaps, of up to 0.3 eV, and an optical one of 0.75 eV. A zero can also be false where the real crystal has a lower symmetry."}, "notes": ["The remaining notes are on the crystal's structure and ground state.", "r²SCAN can give a metal moments that are too large, or that the real one lacks, and can choose the wrong order."], "values": {"band_gap_eV": 0.0}, "structure": {"cell": {"a": 7.168, "b": 7.147, "c": 7.233}, "sites": [["Ni", "2a", 0, 0, 0], ["Ni", "2a", 0, 0, 0.4829], ["Ni", "2b", 0.5, 0, 0.4876], ["Ni", "4c", 0.2464, 0, 0.2478], ["Ni", "4d", 0, 0.2404, 0.2417], ["Ni", "4e", 0.5, 0.2472, 0.2486], ["Ni", "8f", 0.2437, 0.2488, 0.4915], ["Pt", "2b", 0.5, 0, 0.0054], ["Pt", "4c", 0.243, 0, 0.7376]], "relaxed_in": "r²SCAN", "starting_structure": "a calculated one from the Alexandria database"}, "ground_state": {"method": "r²SCAN", "program": "dft", "energy_above_hull_meV_per_atom": 23, "band_gap_eV": 0.0, "band_gap_with_spin_orbit_eV": 0.0, "magnetic_order": "ferromagnetic"}, "notes_on_the_results": {"notes": ["Neither spin has a gap at the Fermi level in HSE06."]}, "run_times": {"this_property": ["HSE06 single point with band energies (16 atoms, 108 k-points, bands at 14 k-points, spin-polarised): 5.2 min on 16 vCPUs (AMD EPYC).", "HSE06 single point (16 atoms, 108 k-points, spin-polarised): 3.3 min on 16 vCPUs (AMD EPYC).", "Together these used 2.3 vCPU-hours."]}}